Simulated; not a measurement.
{"formula": "Zr2O(AsO4)2", "space_group": "Cmce", "property": "relaxed structure and formation energy", "method": {"name": "r²SCAN", "program": "dft", "known_error": "On oxides and halides in our tests, it missed measured formation enthalpies by 0.07 eV per atom and volumes by 1% on average. Its competing phases and elements may have used any of our builds. Put on one zero, their energies agreed within 0.13 meV per atom in nine of ten, but about one magnetic run in fifty ended in another state."}, "notes": ["A learned potential took the relaxation's first steps, and DFT finished it. No distortion of lower symmetry was looked for, except any that an order of spins or orbitals brings, so the crystal may be unstable against one.", "The hull is built from a list of measured and predicted phases of these elements, in the same method. Most of those were relaxed by a learned potential and then loosely by DFT, which in a few left the potential's cell as it was.", "In our tests the cohesive energies of 22 transition metals missed by 0.4 eV per atom on average, and a compound carries its elements' errors in proportion.", "A label such as O1 counts that element's sites, in the structure's order.", "The formation energy is relative to ω-Zr (lower in r²SCAN than its usual form), black As (not its usual form) and O₂ molecules.", "The gap in r²SCAN is typically 20 to 30% too narrow, by our tests."], "values": {"formation_energy_eV_per_atom": -2.453, "energy_above_hull_meV_per_atom": 8, "cohesive_energy_eV_per_atom": 5.74, "band_gap_eV": 4.99, "gap_is_direct": true, "least_direct_gap_eV": 4.99, "density_g_per_cm3": 4.22, "volume_Å3_per_atom": 14.41, "magnetic_order": "none", "dimensions_of_bonding": 3, "is_polar": false, "nearest_neighbours_Å": {"As–O": 1.65, "Zr–O": 1.95}, "neighbours": {"Zr": "7 O at 1.95 to 2.30 Å [ZrO₇ pentagonal bipyramid]", "As": "4 O (2 at 1.65 and 2 at 1.71 Å) [AsO₄ tetrahedron, angles 92 to 114°]", "O1": "2 Zr at 1.95 Å (180° apart)", "O2": "1 As at 1.65 Å and 1 Zr at 2.13 Å (As–O–Zr 172°)", "O3": "1 As at 1.65 Å and 1 Zr at 2.08 Å (As–O–Zr 169°)", "O4": "1 As at 1.71 Å and 2 Zr at 2.19 and 2.30 Å"}, "shortest_distances_of_other_pairs_Å": {"Zr–Zr": 3.77}, "lowest_mixture_of_other_formulas": [{"formula": "ZrAs2O7", "space_group": "P2_1/c", "share_of_atoms": 0.769, "formation_energy_eV_per_atom": -2.053, "structure_is_by_analogy": true}, {"formula": "ZrO2", "space_group": "P2_1/c", "share_of_atoms": 0.231, "formation_energy_eV_per_atom": -3.742, "structure_is_from": "the Materials Project"}], "energy_above_that_mixture_meV_per_atom": -10}, "structure": {"cell": {"a": 6.774, "b": 8.989, "c": 12.305}, "sites": [["Zr", "8f", 0, 0.2017, 0.0574], ["As", "8f", 0, 0.1012, 0.3503], ["O", "4a", 0, 0, 0], ["O", "8f", 0, 0.0777, 0.6198], ["O", "8f", 0, 0.1259, 0.2173], ["O", "16g", 0.1808, 0.1968, 0.4174]], "relaxed_in": "r²SCAN", "before_relaxation": {"source": "a guess, made by putting other elements into another crystal's structure, and relaxing or resizing it with learned potentials", "space_group": "Cmce", "cell": {"a": 6.8, "b": 8.977, "c": 12.287}, "sites": [["Zr", "8f", 0, 0.202, 0.0568], ["As", "8f", 0, 0.1012, 0.3502], ["O", "4a", 0, 0, 0], ["O", "8f", 0, 0.078, 0.62], ["O", "8f", 0, 0.1263, 0.2169], ["O", "16g", 0.1807, 0.1967, 0.4175]]}}, "notes_on_the_results": {"notes": ["Through its 7 O, Zr shares edges with 2 Zr and 1 As, and corners with 1 Zr and 4 As. Through its 4 O, As shares an edge with 1 Zr, and corners with 4 Zr.", "The crystal lies 8 meV per atom above another structure of this formula, one built by analogy with a form of Zr₂P₂O₉, in space group C2/m. That structure has a formation energy of −2.461 eV per atom and 14.3 Å³ per atom, and is listed with 26 atoms in its primitive cell. On its own mesh of k-points, that structure's gap is 5.2 eV in r²SCAN.", "The relaxed crystal is itself among the listed phases, one built by analogy with a form of Zr₂P₂O₉.", "No moments survive from a start with parallel spins.", "The band gap is direct, at Γ."]}, "run_times": {"relaxation_and_ground_state": ["The learned potential PET-MAD, first guess at the structure, which DFT may not use (26 atoms): 17 s on 4 vCPUs (AMD EPYC).", "r²SCAN single point (26 atoms, 32 k-points, spin-polarised): 24 s on 4 vCPUs (AMD EPYC).", "r²SCAN single point (26 atoms, 96 k-points): 8 s on 16 vCPUs (AMD EPYC).", "r²SCAN relaxation (26 atoms, 32 k-points, 5 steps): 11 s on 16 vCPUs (AMD EPYC).", "r²SCAN single point with band energies (26 atoms, 32 k-points, bands at 54 k-points): 13 s on 16 vCPUs (AMD EPYC).", "r²SCAN single point with band energies (26 atoms, 32 k-points, bands at 4 k-points): 14 s on 4 vCPUs (AMD EPYC).", "Together these used 12 vCPU-minutes."]}}